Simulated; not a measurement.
{"formula": "CuPd3O6", "space_group": "Cmmm", "property": "orbital make-up of the electronic states", "method": {"name": "r²SCAN+U (U = 3 eV on Cu), with Löwdin's projections of the states", "program": "our DFT code", "known_error": "In our tests on eleven compounds of Cr to Ni, VASP's U, which acts on other orbitals than our DFT code's, gave the d states 1 to 9 points more of the valence edge, in one made the lowest empty state another band's, and moved the d states' centre up by up to 0.4 eV and the anion's p down by up to 0.6 in the five where those were compared, while another choice of orbitals often changes a share by 10 to 60% of itself."}, "notes": ["Our DFT code projects the states on free atoms' orbitals, made orthogonal by Löwdin's method, and our own script averages over energy, so counts and shares are approximate.", "A shell's centre is the mean energy of the middle 80% of its filled states, over all its element's atoms, and its marks are the means around their 10% and 90% points. Its count includes its share of the bonds, so a formally empty shell has one too.", "What a shell has below the lowest energy that is counted, as in the 2s bands of N, O and F, is left out, so its count can be short.", "Energies are from the Fermi level, and states are counted down to −12 eV. A shell may have gaps between its marks, so its centre is a mean and needn't be a level. Weight in a distant band can pull a mark far out, and the centre too.", "The U lowers the filled states of the shell that it acts on and raises the empty ones, so these figures depend on its size.", "Densities of states are of both spins, and are converged to about 5%, except beside narrow peaks and in dips. Those at the Fermi level are averaged over about 0.1 eV, so beside a steep edge they take in its tail.", "The rest of the states lies in shells that aren't named, such as most elements' outer s, or in no orbital, as between the atoms. Most metals' empty p shells aren't projected on, so their neighbours' counts and shares take in part of that weight.", "The remaining notes are on the crystal's structure and ground state.", "r²SCAN+U can choose the wrong magnetic order, or give one to a crystal that really has none."], "caution": "The crystal's structure or ground state is in some doubt; see the notes after the results.", "structure": {"cell": {"a": 7.168, "b": 9.886, "c": 3.086}, "sites": [["Cu", "2a", 0, 0, 0], ["Pd", "2b", 0.5, 0, 0], ["Pd", "4f", 0.25, 0.25, 0.5], ["O", "4j", 0, 0.1446, 0.5], ["O", "8p", 0.2047, 0.3721, 0]], "relaxed_in": "r²SCAN+U (U = 3 eV on Cu)", "starting_structure": "a calculated one from the Open Quantum Materials Database"}, "values": {"filled_shells": {"Cu 3d": {"electrons_per_atom": 9.2, "centre_eV": -4.32, "lower_mark_eV": -6.4, "upper_mark_eV": -2.6}, "Pd 4d": {"electrons_per_atom": 8.1, "centre_eV": -4.04, "lower_mark_eV": -7.4, "upper_mark_eV": -1.4}, "O 2p": {"electrons_per_atom": 4.9, "centre_eV": -4.49, "lower_mark_eV": -7.4, "upper_mark_eV": -1.6}}, "states_at_the_fermi_level_per_eV_per_atom": 0.033, "mean_states_per_eV_per_atom_in_ranges_from_the_fermi_level": {"−1.5 to 0 eV": 0.36, "−0.3 to 0 eV": 0.093, "0 to 0.3 eV": 0.096, "0 to 1.5 eV": 0.44}, "shares_at_the_fermi_level_percent": {"Pd 4d": 56, "O 2p": 32, "Cu 3d": 4, "the rest": 8}, "states_at_the_fermi_level_per_eV_per_atom_of_its_element": {"Cu 3d": 0.013, "Pd 4d": 0.062, "O 2p": 0.018}}, "ground_state": {"method": "r²SCAN+U", "program": "our DFT code", "energy_above_hull_meV_per_atom": 0, "magnetic_order": "antiferromagnetic"}, "notes_on_the_results": {"notes": ["Within 1.5 eV of the Fermi level the density of states, per eV and atom and averaged over about 0.1 eV, is highest (1.27) at the lower end of that range. Within 1.5 eV of the Fermi level it is lowest (0.033) at the Fermi level.", "The remaining notes are on the crystal's structure and ground state.", "The electrons with a U may settle in several states, and this is the lowest that a search found in this cell.", "The crystal comes out as a metal with its U, which suits insulators: a U favours moments, and an order of charges or orbitals that would open a gap can be missed."]}, "run_times": {"this_property": ["Our DFT code, r²SCAN+U single point with density of states (20 atoms, 8×8×8 k-mesh, 14×14×14 k-mesh for the density of states, spin-polarised): 3.0 min on 16 vCPUs (AMD EPYC)."]}}